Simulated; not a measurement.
{"material": "amorphous Si₀.₆Zr₀.₄O₂ on 4H-SiC", "family": "amorphous insulators on GaN and silicon carbide", "design": {"channel": "4H-SiC", "host": "Si", "guest": "Zr", "share": 0.4, "nitrogen": 0}, "what": "band alignment of amorphous Si₀.₆Zr₀.₄O₂ on 4H-SiC(0001)", "method": "The line-up is the mean of 10 stacks in r²SCAN, and the insulator's edges are the median of 6 vibrating cells in dielectric-dependent PBE0. All were quenched with the learned potential PET-MAD. The channel's edges are HSE06's, with spin–orbit coupling. The code is our DFT code, but for the channel's lattice and spin–orbit shift and the permittivity, which are VASP's. The interfaces are abrupt, with no interlayer. A stack has a gap if r²SCAN gives it over 0.3 eV at its one k-point. The others are averaged in, and the barriers are unsound if they are the majority. The optical permittivity is from r²SCAN in VASP.", "check_against_measurements": {"summary": "Barriers for holes were compared with 18 photoemission values from three groups, mostly of simple oxides on GaN. A change of insulator within one group's values was 0.63 eV off, against 1.03 eV for predicting no change, but among the metal oxides alone it was hardly better than predicting no change. Barriers for electrons failed the same check (1.6 eV off, no better than no change), and oxynitrides, the interface's own dipole and the other properties are unchecked.", "properties": {"barrier for holes": {"bar": "missed, with an error in a change of 0.63 eV, where 0.5 was allowed and predicting no change gives 1.03", "least_change_taken_as_resolved": "0.65 eV"}}, "failed": {"barrier for electrons": "an error in a change of 1.63 eV, against a bar of 0.50 and 1.60 for predicting no change"}}, "known_limit": "Against 12 measured cases on GaN and SiC, ten of this method's conduction edges were within about 0.8 eV, as often high as low. MgO's was about 3 eV too low, and that of an oxide of Al and Ti 1.5 eV too high. So a change in the barrier for electrons between insulators was no better than predicting none.", "caveats": ["By our own rule, a cell is partly crystallised if its cations' strongest Bragg peak is over half a perfect crystal's. Glassy ones have 0.15 to 0.4 of it, and some lie between.", "The hybrid's gaps of these glasses can miss those of real films by about 2 eV either way. Silica's is 9.9 eV against a measured 8.9 (Afanas'ev and Stesmans, 2000), and MgO's barriers on GaN are 2.3 eV for holes and 0.1 for electrons, against a measured 1.2 and 2.8 (Supardan and colleagues, 2019)."], "against_photoemission": "This very pair wasn't compared. In the check's SiO₂ on 4H-SiC, the insulator's conduction edge over the channel's valence edge is 0.13 eV above one group's measured value, and the barrier for holes is 0.88 eV above one group's measured value. This design may miss by another amount.", "percent_of_stacks_with_a_gap": 100.0, "channel_gap_ev": 3.137, "values": {"electron_barrier_ev": 2.014, "hole_barrier_ev": 2.598, "insulator_gap_ev": 7.749, "density_g_cm3": 3.211, "optical_permittivity": 2.837}, "standard_errors_of_sampling": {"electron_barrier_ev": 0.161, "hole_barrier_ev": 0.198, "insulator_gap_ev": 0.125, "density_g_cm3": 0.059, "optical_permittivity": 0.039}, "partly_crystallised_but_counted_with_the_rest": {"stacks": "0 of 10", "cells_of_the_glass": "0 of 6"}, "definitions": "The barrier for holes is the channel's valence edge less the insulator's, and that for electrons is the insulator's conduction edge less the channel's. By our own rule, the glass's valence edge passes over one filled level for every 20 anions, which in oxides usually puts it 0.2 to 0.7 eV under the highest, and with nitrogen can put it further. Its conduction edge passes over up to as many empty levels that are spread over fewer than ten atoms.", "run_times": ["r²SCAN and HSE06 on the channel's crystal in our DFT code (8 atoms): 8 s on 16 vCPUs (Intel Xeon).", "melt, quench and vibrations of the glass with PET-MAD, 6 runs (105 atoms): 914 to 1,838 s each on 4 vCPUs (AMD EPYC, Intel Xeon).", "r²SCAN relaxation of the glass in our DFT code, 6 runs (105 atoms): 167 to 313 s each on 16 vCPUs (AMD EPYC).", "levels of the glass in our DFT code, once with HSE06 and twice with dielectric-dependent PBE0, 6 runs (105 atoms): 193 to 270 s each on 16 vCPUs (AMD EPYC).", "melt and quench of the insulator on the channel with PET-MAD, 10 runs (285 atoms): 733 to 1,445 s each on 16 vCPUs (AMD EPYC, Intel Xeon).", "r²SCAN relaxation of the stack in our DFT code, 10 runs (381 atoms): 179 to 457 s each on 16 vCPUs (AMD EPYC, Intel Xeon)."]}